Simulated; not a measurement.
{"molecule": "Ir(EtCp)(C2H4)2", "what": "How (ethylcyclopentadienyl)bis(ethylene)iridium ionises, takes up an electron and breaks into ions, in the gas", "formula": "C11H17Ir", "ligands": {"EtCp": "ethylcyclopentadienyl", "C2H4": "ethylene"}, "about": "Each species is calculated as one molecule in vacuum, in its lowest form found. Molecules are chosen to fill series, and some have never been made.", "series": ["The ions of Ir(C2H4)2X, in the gas", "The ions of Ir(EtCp)(C2H4)ₙ, in the gas", "Ions by the loss of X from Ir(C2H4)2X, in the gas", "Ions by the loss of EtCp from Ir(EtCp)(C2H4)ₙ, in the gas", "Ions by the loss of C2H4 from Ir(C2H4)2X, in the gas"], "method": {"program": "PySCF 2.15.1, with density fitting. Our own code converges most of its orbitals, by direct minimisation, moves the atoms, and does some of its sums in a faster order.", "structures": "Relaxed in ωB97X-D3(BJ) and def2-TZVP (def2-SVP on C and H past 12 atoms), with core potentials beyond Kr, and with diffuse s and p functions for an anion. Differences of its forces gave the harmonic vibrations. Hirshfeld's charges and spins rest on spherical, spin-restricted Hartree–Fock atoms in their ground configurations, with fractional fillings.", "search": "A neutral's shapes, conformers and spins were searched with the learned potential OrbMol-v2, and then with DFT. Each ion was relaxed in its likely spins, first in def2-SVP, from the neutral's structure, from forms that the potential proposed and, with up to 8 atoms, from stretched and bent ones. It's the lowest form that any start reached, even if its bonds changed. Other isomers weren't searched for, and may lie lower.", "energies": "Differences of single points on those structures, with all electrons and scalar relativity (X2C), in x2c-TZVPPall with diffuse s, p and d functions (on H, x2c-TZVPall with a diffuse s). Each electronic state is the lowest found in ωB97X-D3(BJ), and the other methods start from it. Open shells are unrestricted, and so is a singlet where that was found to lower it. The main method is ωB97M-V, whose VV10 term is added after convergence, and B2GP-PLYP is a double hybrid. Each species has the spin that is lowest in ωB97M-V, unless all three other functionals put another lower. PBE0, and r²SCAN more so, tend to spread a hole or an extra electron too widely, which makes such ions too stable. An anion counts only if it holds its electron, in ωB97M-V and at its own structure, since the energy of one that doesn't depends on the basis.", "shared_terms": "Every method's value includes the same spin–orbit shift, from two-component X2C with Boettger's screening, in a split-valence basis, with 30% exact and 70% non-collinear Slater exchange, whose spin part is scaled where a transition metal's spin would otherwise change. In tests that scaling itself lowered a state by up to 0.14 eV (2% of an ionisation energy), and which states had it isn't recorded. The shift can also miss much of a degenerate level's lowering, which matters most in small radicals of heavy metals. Adiabatic values and thresholds are for 0 K, with the same unscaled zero-point energies. Vertical ones have none. An affinity is positive where the anion lies below the neutral.", "neutrals_whose_search_was_refined_in_PBE0-D3(BJ)_in_dft": ["Ir(EtCp)(C2H4)2", "Ir(C2H4)2", "EtCp", "Ir(EtCp)(C2H4)", "C2H4"]}, "checks_against_measurements": ["On 24 measured vertical ionisation energies of transition metals' compounds (d⁰ and d¹⁰ halides and oxides, metallocenes and two carbonyls), ωB97M-V is off by a mean of 0.22 eV (2.3%), which passes the limit of 5% that was set beforehand, as do its trends. It had no case like this one, so this counts as unchecked.", "On 23 measured adiabatic ionisation energies of transition metals' compounds (small oxides, carbonyls, Cp compounds and three monofluorides), ωB97M-V is off by a mean of 0.22 eV (2.9%), which passes the limit of 5% that was set beforehand, as do its trends. It had no case like this one, so this counts as unchecked.", "On 36 measured adiabatic electron affinities of transition metals' compounds (mostly oxides and carbonyls, with only two halides), ωB97M-V is off by a mean of 0.20 eV (9.8%), which passes the limit of 12% that was set beforehand, as do its trends. It had no case like this one, so this counts as unchecked.", "On 14 measured vertical detachment energies (two thirds of them of metal halides' closed-shell anions), ωB97M-V is off by a mean of 0.13 eV (2.7%), but that is too few to judge. It gave no value for 1 more. Its mean signed error is -2.0%, and its largest is 0.22 eV. Its differences between related molecules are 17% off, and 5 of the 5 that are clearly not zero have the right sign. The other methods' mean errors are PBE0-D3(BJ) 11.1% on 14, r²SCAN-D4 15.0% on 14, B2GP-PLYP-D3(BJ) 5.4% on 14, CCSD(T) 1.2% on 14.", "On 16 measured thresholds of dissociative ionisation (of halomethanes, three hydrides and three carbonyls), ωB97M-V is off by a mean of 0.25 eV (2.1%), which passes the limit of 3% that was set beforehand, as do its trends. It had no case like this one, so this counts as unchecked.", "Vertical affinities and the other thresholds have no check of their own."], "check_of_the_search": "120 of these molecules, of up to 25 atoms, were drawn at random and calculated again from other starts, with twice the search. Of 63 main-group ones, 59 kept their ionisation energies and adiabatic affinity within 0.05 eV (about 0.5% of an ionisation energy), and in 1 a value changed by over 0.2 eV or only one search found the ion. Of 57 with a transition metal, 54 kept their ionisation energies and adiabatic affinity within 0.05 eV (about 0.5% of an ionisation energy), and in none a value changed by over 0.2 eV or only one search found the ion.", "check_in_a_second_code": "Psi4 1.11 repeated ωB97M-V's single points for 56 small molecules drawn at random, from its own first guess and with no search for the electronic state. Of 99 adiabatic ionisation energies and affinities, 88 agree within 0.02 eV (about 0.2% of an ionisation energy, or 1% of an affinity), and 9 differ by over 0.1 eV. In 8 of those Psi4's total energies are the higher, as they would be if it stopped in a higher state. The median difference is 0.3 meV. ", "doubts": ["Some of these results are doubtful; see the notes after them."], "ionisation": {"vertical_ionisation_energy": {"eV": {"ωB97M-V": 7.41, "PBE0-D3(BJ)": 7.3, "r²SCAN-D4": 7.24, "B2GP-PLYP-D3(BJ)": 7.38}, "agreement": "They agree on its sign, and span 0.17 eV (2% of ωB97M-V's).", "of_which_eV": {"spin–orbit": -0.06}}, "adiabatic_ionisation_energy": {"eV": {"ωB97M-V": 6.83, "PBE0-D3(BJ)": 6.82, "r²SCAN-D4": 6.77, "B2GP-PLYP-D3(BJ)": 6.9}, "agreement": "They agree on its sign, and span 0.13 eV (2% of ωB97M-V's).", "of_which_eV": {"zero-point": 0.0, "spin–orbit": -0.03}}, "the_ion's_relaxation_from_the_neutral's_structure_in_ωB97M-V_eV": -0.61, "the_orbital_that_is_emptied_in_ωB97M-V": {"percent_on": {"C 2p": 75, "Ir 5d": 18, "H 1s": 4}, "rms_radius_Å": 2.2, "without_that_electron_it_is_a": "doublet"}}, "attachment": {"adiabatic_electron_affinity": {"eV": {"ωB97M-V": -0.6, "PBE0-D3(BJ)": -0.54, "r²SCAN-D4": -0.37, "B2GP-PLYP-D3(BJ)": -0.57}, "agreement": "They agree on its sign, and span 0.23 eV (38% of ωB97M-V's).", "of_which_eV": {"zero-point": 0.19, "spin–orbit": 0.01}}, "anion's_vertical_detachment_energy": {"eV": {"ωB97M-V": 0.41, "PBE0-D3(BJ)": 0.4, "r²SCAN-D4": 0.43, "B2GP-PLYP-D3(BJ)": 0.32}, "agreement": "They agree on its sign, and span 0.11 eV (27% of ωB97M-V's).", "of_which_eV": {"spin–orbit": 0.01}}, "the_extra_electron's_orbital_in_the_relaxed_anion_in_ωB97M-V": {"percent_on": {"C 2p": 48, "Ir 5d": 39, "beyond the free atoms' filled and partly filled shells": 5}, "rms_radius_Å": 2.3, "without_that_electron_it_is_a": "singlet"}, "notes": ["At the neutral's structure, Ir(EtCp)(C2H4)2⁻ isn't bound in these calculations, so no vertical affinity is given.", "In ωB97M-V the anion lies above the neutral and a free electron, so it's at best metastable."]}, "breaking": {"a_threshold_is": "The least energy that an electron has to bring, for two parts at rest in their lowest forms. An ion can appear later than that, since no barrier or rate of breaking is calculated, and attachment happens only at the molecule's resonances, which aren't calculated either. A negative threshold means that the step gives out energy. To break a bond into neutrals or an ion pair, an electron usually has to excite the molecule first, which can take several eV more than the energy given. Only the breaks that are listed were calculated, and another, such as one within a ligand or the loss of H2 or HX, may need less.", "breaks": [{"parts": [{"species": "Ir(C2H4)2", "name": "bis(ethylene)iridium", "spins": {"Ir(C2H4)2": "doublet", "Ir(C2H4)2⁺": "singlet", "Ir(C2H4)2⁻": "singlet"}, "in_ωB97M-V_eV": {"adiabatic ionisation energy": 7.59, "adiabatic electron affinity": 0.68}}, {"species": "EtCp", "name": "ethylcyclopentadienyl radical", "spins": {"EtCp": "doublet", "EtCp⁺": "triplet", "EtCp⁻": "singlet"}, "in_ωB97M-V_eV": {"adiabatic ionisation energy": 7.92, "adiabatic electron affinity": 1.67}}], "thresholds": [{"bond dissociation energy at 0 K": "Ir(EtCp)(C2H4)2 → Ir(C2H4)2 + EtCp", "eV": {"ωB97M-V": 3.79, "PBE0-D3(BJ)": 3.78, "r²SCAN-D4": 3.59, "B2GP-PLYP-D3(BJ)": 4.11}, "agreement": "They agree on its sign, and span 0.52 eV (14% of ωB97M-V's).", "of_which_eV": {"zero-point": -0.22, "spin–orbit": -0.13}}, {"dissociative ionisation": "e⁻ + Ir(EtCp)(C2H4)2 → Ir(C2H4)2⁺ + EtCp + 2 e⁻", "eV": {"ωB97M-V": 11.37, "PBE0-D3(BJ)": 11.22, "r²SCAN-D4": 11.06, "B2GP-PLYP-D3(BJ)": 11.53}, "agreement": "They agree on its sign, and span 0.47 eV (4% of ωB97M-V's).", "of_which_eV": {"zero-point": -0.16, "spin–orbit": 0.11}, "dissociation_energy_of_Ir(EtCp)(C2H4)2⁺_into_these_in_ωB97M-V_eV": 4.55}, {"dissociative ionisation": "e⁻ + Ir(EtCp)(C2H4)2 → Ir(C2H4)2 + EtCp⁺ + 2 e⁻", "eV": {"ωB97M-V": 11.71, "PBE0-D3(BJ)": 11.6, "r²SCAN-D4": 11.35, "B2GP-PLYP-D3(BJ)": 11.91}, "agreement": "They agree on its sign, and span 0.56 eV (5% of ωB97M-V's).", "of_which_eV": {"zero-point": -0.2, "spin–orbit": -0.13}, "dissociation_energy_of_Ir(EtCp)(C2H4)2⁺_into_these_in_ωB97M-V_eV": 4.88}, {"dissociative attachment": "e⁻ + Ir(EtCp)(C2H4)2 → Ir(C2H4)2⁻ + EtCp", "eV": {"ωB97M-V": 3.11, "PBE0-D3(BJ)": 2.99, "r²SCAN-D4": 2.77, "B2GP-PLYP-D3(BJ)": 3.17}, "agreement": "They agree on its sign, and span 0.40 eV (13% of ωB97M-V's).", "of_which_eV": {"zero-point": -0.3, "spin–orbit": 0.14}, "dissociation_energy_of_Ir(EtCp)(C2H4)2⁻_into_these_in_ωB97M-V_eV": 2.5}, {"dissociative attachment": "e⁻ + Ir(EtCp)(C2H4)2 → Ir(C2H4)2 + EtCp⁻", "eV": {"ωB97M-V": 2.12, "PBE0-D3(BJ)": 2.17, "r²SCAN-D4": 2.02, "B2GP-PLYP-D3(BJ)": 2.38}, "agreement": "They agree on its sign, and span 0.36 eV (17% of ωB97M-V's).", "of_which_eV": {"zero-point": -0.25, "spin–orbit": -0.13}, "dissociation_energy_of_Ir(EtCp)(C2H4)2⁻_into_these_in_ωB97M-V_eV": 1.52}, {"ion pair": "e⁻ + Ir(EtCp)(C2H4)2 → Ir(C2H4)2⁺ + EtCp⁻ + e⁻", "eV": {"ωB97M-V": 9.71, "PBE0-D3(BJ)": 9.6, "r²SCAN-D4": 9.48, "B2GP-PLYP-D3(BJ)": 9.8}, "agreement": "They agree on its sign, and span 0.32 eV (3% of ωB97M-V's).", "of_which_eV": {"zero-point": -0.19, "spin–orbit": 0.11}}]}, {"parts": [{"species": "Ir(EtCp)(C2H4)", "name": "(ethylcyclopentadienyl)(ethylene)iridium", "spins": {"Ir(EtCp)(C2H4)": "singlet", "Ir(EtCp)(C2H4)⁺": "doublet", "Ir(EtCp)(C2H4)⁻": "doublet"}, "in_ωB97M-V_eV": {"adiabatic ionisation energy": 6.66, "adiabatic electron affinity": 0.86}}, {"species": "C2H4", "name": "ethylene", "spins": {"C2H4": "singlet", "C2H4⁺": "doublet"}, "in_ωB97M-V_eV": {"adiabatic ionisation energy": 10.23}, "notes": ["No form of C2H4⁻ was found that holds its electron and lies less than 1 eV above C2H4, in ωB97X-D3(BJ) and without zero-point energy."]}], "thresholds": [{"bond dissociation energy at 0 K": "Ir(EtCp)(C2H4)2 → Ir(EtCp)(C2H4) + C2H4", "eV": {"ωB97M-V": 2.07, "PBE0-D3(BJ)": 2.17, "r²SCAN-D4": 2.15, "B2GP-PLYP-D3(BJ)": 2.21}, "agreement": "They agree on its sign, and span 0.14 eV (7% of ωB97M-V's).", "of_which_eV": {"zero-point": -0.16, "spin–orbit": 0.0}}, {"dissociative ionisation": "e⁻ + Ir(EtCp)(C2H4)2 → Ir(EtCp)(C2H4)⁺ + C2H4 + 2 e⁻", "eV": {"ωB97M-V": 8.73, "PBE0-D3(BJ)": 8.79, "r²SCAN-D4": 8.74, "B2GP-PLYP-D3(BJ)": 8.88}, "agreement": "They agree on its sign, and span 0.15 eV (2% of ωB97M-V's).", "of_which_eV": {"zero-point": -0.14, "spin–orbit": 0.0}, "dissociation_energy_of_Ir(EtCp)(C2H4)2⁺_into_these_in_ωB97M-V_eV": 1.9}, {"dissociative ionisation": "e⁻ + Ir(EtCp)(C2H4)2 → Ir(EtCp)(C2H4) + C2H4⁺ + 2 e⁻", "eV": {"ωB97M-V": 12.3, "PBE0-D3(BJ)": 12.38, "r²SCAN-D4": 12.32, "B2GP-PLYP-D3(BJ)": 12.49}, "agreement": "They agree on its sign, and span 0.19 eV (2% of ωB97M-V's).", "of_which_eV": {"zero-point": -0.23, "spin–orbit": 0.0}, "dissociation_energy_of_Ir(EtCp)(C2H4)2⁺_into_these_in_ωB97M-V_eV": 5.48}, {"dissociative attachment": "e⁻ + Ir(EtCp)(C2H4)2 → Ir(EtCp)(C2H4)⁻ + C2H4", "eV": {"ωB97M-V": 1.21, "PBE0-D3(BJ)": 1.38, "r²SCAN-D4": 1.29, "B2GP-PLYP-D3(BJ)": 1.42}, "agreement": "They agree on its sign, and span 0.21 eV (17% of ωB97M-V's).", "of_which_eV": {"zero-point": -0.26, "spin–orbit": 0.05}, "dissociation_energy_of_Ir(EtCp)(C2H4)2⁻_into_these_in_ωB97M-V_eV": 0.61}, {"ion pair": "e⁻ + Ir(EtCp)(C2H4)2 → Ir(EtCp)(C2H4)⁻ + C2H4⁺ + e⁻", "eV": {"ωB97M-V": 11.45, "PBE0-D3(BJ)": 11.59, "r²SCAN-D4": 11.46, "B2GP-PLYP-D3(BJ)": 11.7}, "agreement": "They agree on its sign, and span 0.25 eV (2% of ωB97M-V's).", "of_which_eV": {"zero-point": -0.32, "spin–orbit": 0.05}}]}], "notes": ["In ωB97M-V the lowest dissociative ionisation here is e⁻ + Ir(EtCp)(C2H4)2 → Ir(EtCp)(C2H4)⁺ + C2H4 + 2 e⁻, at 8.73 eV. It's the lowest in the other methods too.", "In ωB97M-V the lowest dissociative attachment here is e⁻ + Ir(EtCp)(C2H4)2 → Ir(EtCp)(C2H4)⁻ + C2H4, at 1.21 eV. It's the lowest in the other methods too."]}, "structures": [{"species": "Ir(EtCp)(C2H4)2", "spin": "singlet", "in_ωB97X-D3(BJ)": {"parts": [{"part": "Ir", "count": 1, "Hirshfeld_charge_e": 0.2}, {"part": "EtCp", "count": 1, "distances_Å": {"Ir–C": [2.195, 2.217, 2.219, 2.267, 2.285]}, "Hirshfeld_charge_e": 0.04}, {"part": "C2H4", "count": 2, "distances_Å": {"Ir–C": [2.1, 2.102]}, "Hirshfeld_charge_e": -0.12}], "angles_degrees": {"C2H4–Ir–C2H4": [95], "C2H4–Ir–EtCp": [132, 133]}, "zero_point_energy_eV": 6.879, "atoms_Å": "Ir 0.000 0.000 0.000; C 0.088 2.216 -0.470; C -0.060 2.083 0.937; C -1.167 2.636 1.793; C -2.507 2.768 1.071; C 1.070 1.329 1.416; C 1.939 1.032 0.317; C 1.299 1.544 -0.863; H -0.604 2.720 -1.142; H -1.278 1.990 2.679; H -0.849 3.622 2.177; H -2.822 1.796 0.662; H -2.444 3.482 0.234; H -3.287 3.132 1.757; H 1.248 1.071 2.460; H 2.902 0.528 0.367; H 1.693 1.494 -1.878; C -1.002 -0.733 -1.696; C 0.252 -1.412 -1.534; H -1.933 -1.274 -1.498; H -1.102 0.026 -2.481; H 1.086 -1.162 -2.199; H 0.257 -2.458 -1.213; C -1.511 -0.883 1.165; C -0.286 -1.618 1.307; H -1.838 -0.230 1.983; H -2.344 -1.331 0.613; H -0.204 -2.611 0.853; H 0.296 -1.519 2.231"}}, {"species": "Ir(EtCp)(C2H4)2⁺", "spin": "doublet", "⟨S²⟩_in_ωB97M-V": 0.75, "starts_relaxed": {"by the learned potential": 38, "by DFT": 3}, "in_ωB97X-D3(BJ)": {"parts": [{"part": "Ir", "count": 1, "Hirshfeld_charge_e": 0.29, "Hirshfeld_spin": 0.48}, {"part": "EtCp", "count": 1, "distances_Å": {"Ir–C": [2.187, 2.195, 2.229, 2.236, 2.237]}, "Hirshfeld_charge_e": 0.43, "Hirshfeld_spin": 0.27}, {"part": "C2H4", "count": 1, "distances_Å": {"Ir–C": [2.168, 2.188]}, "Hirshfeld_charge_e": 0.13, "Hirshfeld_spin": 0.13}, {"part": "C2H4", "count": 1, "distances_Å": {"Ir–C": [2.17, 2.201]}, "Hirshfeld_charge_e": 0.15, "Hirshfeld_spin": 0.12}], "angles_degrees": {"C2H4–Ir–C2H4": [94], "C2H4–Ir–EtCp": [130, 132]}, "zero_point_energy_eV": 6.88, "atoms_Å": "Ir 0.000 0.000 0.000; C 0.181 2.171 -0.268; C -0.780 1.947 0.777; C -2.228 2.340 0.769; C -2.929 2.128 -0.574; C -0.102 1.219 1.814; C 1.288 1.097 1.451; C 1.460 1.685 0.169; H -0.007 2.689 -1.208; H -2.747 1.788 1.567; H -2.273 3.406 1.054; H -2.916 1.065 -0.863; H -2.456 2.710 -1.379; H -3.979 2.448 -0.511; H -0.549 0.899 2.755; H 2.071 0.628 2.046; H 2.393 1.739 -0.391; C 0.929 -0.858 -1.786; C -0.366 -0.417 -2.095; H 1.801 -0.269 -2.083; H 1.128 -1.921 -1.620; H -1.188 -1.136 -2.178; H -0.510 0.520 -2.640; C -0.762 -1.977 0.469; C 0.488 -1.852 1.085; H -1.677 -1.839 1.058; H -0.872 -2.580 -0.438; H 1.377 -2.325 0.657; H 0.550 -1.616 2.150"}}, {"species": "Ir(EtCp)(C2H4)2⁻", "spin": "doublet", "⟨S²⟩_in_ωB97M-V": 0.76, "starts_relaxed": {"by the learned potential": 34, "by DFT": 3}, "in_ωB97X-D3(BJ)": {"parts": [{"part": "Ir", "count": 1, "Hirshfeld_charge_e": 0.17, "Hirshfeld_spin": 0.53}, {"part": "EtCp", "count": 1, "distances_Å": {"Ir–C": [2.193, 2.347, 2.377, 2.662, 2.766]}, "Hirshfeld_charge_e": -0.5, "Hirshfeld_spin": 0.28}, {"part": "C2H4", "count": 1, "distances_Å": {"Ir–C": [2.066, 2.137]}, "Hirshfeld_charge_e": -0.33, "Hirshfeld_spin": 0.1}, {"part": "C2H4", "count": 1, "distances_Å": {"Ir–C": [2.072, 2.123]}, "Hirshfeld_charge_e": -0.34, "Hirshfeld_spin": 0.09}], "angles_degrees": {"C2H4–Ir–C2H4": [100], "C2H4–Ir–EtCp": [128, 132]}, "zero_point_energy_eV": 6.689, "atoms_Å": "Ir 0.000 0.000 0.000; C 1.353 1.667 1.574; C 1.893 1.358 0.286; C 3.254 0.782 -0.013; C 3.566 -0.493 0.772; C 0.952 1.849 -0.695; C -0.181 2.370 0.018; C 0.137 2.369 1.423; H 1.817 1.396 2.526; H 3.301 0.559 -1.092; H 4.038 1.541 0.183; H 2.803 -1.255 0.544; H 3.536 -0.309 1.859; H 4.567 -0.889 0.523; H 1.133 1.922 -1.770; H -1.040 2.864 -0.439; H -0.553 2.627 2.228; C -0.834 -0.805 -1.709; C 0.590 -1.096 -1.738; H -1.538 -1.635 -1.532; H -1.239 -0.067 -2.419; H 1.224 -0.549 -2.450; H 0.928 -2.127 -1.565; C -1.432 -0.824 1.334; C -0.363 -1.762 1.029; H -1.459 -0.357 2.330; H -2.431 -0.999 0.910; H -0.595 -2.633 0.395; H 0.369 -2.007 1.814"}}], "notes_on_the_results": {"doubts": ["The triplet of Ir(C2H4)2⁺ lies too close to its singlet to be sure of its spin.", "The methods disagree on the spin of EtCp⁺: the singlet is lower in ωB97M-V, by up to 0.08 eV. The relaxed EtCp⁺ is taken as the triplet in every method."]}, "run_times": ["ωB97X-D3(BJ) relaxations of a neutral species, with its vibrations, and its single points in four functionals and with spin–orbit coupling, and its ions at that structure, its Hartree–Fock orbitals and its dipole in small fields, in PySCF, 2 runs (23 to 29 atoms): 1,487 to 2,259 s each on 16 vCPUs (AMD EPYC).", "search over the ions' shapes, conformers and spins, with the learned potential OrbMol-v2, 5 runs (6 to 29 atoms): 25 to 433 s each on 4 vCPUs (AMD EPYC).", "ωB97X-D3(BJ) relaxations of a cation, with its vibrations, and its single points in four functionals and with spin–orbit coupling, in PySCF, 2 runs (23 to 29 atoms): 1,978 to 3,215 s each on 16 vCPUs (AMD EPYC).", "ωB97X-D3(BJ) relaxations of an anion, with its vibrations, and its single points in four functionals and with spin–orbit coupling, in PySCF, 2 runs (23 to 29 atoms): 1,850 to 3,153 s each on 16 vCPUs (AMD EPYC).", "ωB97X-D3(BJ) relaxations of a neutral species, with its vibrations, and its single points in four functionals and with spin–orbit coupling, and its ions at that structure, its Hartree–Fock orbitals and its dipole in small fields, in PySCF, 2 runs (13 to 16 atoms): 612 to 939 s each on 8 vCPUs (AMD EPYC).", "ωB97X-D3(BJ) relaxations of a cation, with its vibrations, and its single points in four functionals and with spin–orbit coupling, in PySCF, 2 runs (13 to 16 atoms): 544 to 622 s each on 8 vCPUs (AMD EPYC).", "ωB97X-D3(BJ) relaxations of an anion, with its vibrations, and its single points in four functionals and with spin–orbit coupling, in PySCF, 2 runs (13 to 16 atoms): 391 to 768 s each on 8 vCPUs (AMD EPYC, Intel Xeon).", "ωB97X-D3(BJ) relaxations of a neutral species, with its vibrations, and its single points in four functionals and with spin–orbit coupling, and its ions at that structure, its Hartree–Fock orbitals and its dipole in small fields, in PySCF (6 atoms): 58 s on 4 vCPUs (AMD EPYC).", "ωB97X-D3(BJ) relaxations of a cation, with its vibrations, and its single points in four functionals and with spin–orbit coupling, in PySCF (6 atoms): 63 s on 4 vCPUs (AMD EPYC).", "ωB97X-D3(BJ) relaxations of an anion, in PySCF (6 atoms): 246 s on 4 vCPUs (Intel Xeon)."]}